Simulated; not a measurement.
{"material": "amorphous Ge₁₆Sb₁₀As₆S₆₈", "nominal_atomic_percent": {"As": 6.0, "Ge": 16.0, "S": 68.0, "Sb": 10.0}, "how_its_cells_were_made": "A learned potential (a NEP) cooled 6 melts of about 100 atoms (starting temperature 1200 K) at 0.7 K/ps, under 0.3 GPa, and another, PET-MAD, annealed them. VASP, in r²SCAN+rVV10 without spin, then relaxed each glass's atoms and volume at 0 K. The melts were cooled under a load, which was chosen to bring six trial glasses near their measured densities. So fast a quench leaves more disorder than a real glass has, and the composition may really crystallise or unmix.", "cells": 6, "density": {"method": "The volume that VASP's r²SCAN+rVV10 gave after the learned potential's quench.", "known_error": "It was about 4% under the measured density in 32 chalcogenide glasses and films.", "g_per_cm3": 2.98}, "thermal_conductivity": {"method": "Calculated by the harmonic theory of Allen and Feldman, in r²SCAN+rVV10 without spin, by our plane-wave PAW DFT code. That relaxed each cell's atoms again at its volume, to 0.003 eV/Å, and found its force constants by perturbation theory, at 300 eV and Γ. They were interpolated to 4×4×4 wavevectors, with the long-ranged forces of the Born charges. Those forces are left out in cell 4, where the filled and empty levels at that k-point, which may be a defect's, lie within 0.5 eV, and the levels there are smeared by 0.05 eV. A mode's diffusivity sums its couplings to the others by the heat flux, and we gave that sum's delta function a Gaussian's standard deviation of 0.58 to 0.59 meV, which is four spacings of the lower half of the modes. The modes have Bose–Einstein statistics, and the structure is frozen at every temperature. Anharmonicity, the long free paths of sound waves, any electrons' heat and a film's interfaces are left out.", "known_error": "It usually reads low, and it failed its check on changes. For about 35 chalcogenide glasses and films at room temperature, it gave a median of about 0.75 of the measured value, and 0.6 to 1.15 for eight in ten. Most bulk selenides read about 0.7, as did Ge₂Sb₂Te₅, the best-measured film, while one laboratory's films and two Te-rich glasses mostly read high. It followed the changes among bulk Ge–Ga–Se glasses, but among like tellurides it did worse than assuming none. Other temperatures are unchecked, and many such glasses soften or crystallise below 600 K.", "numerical_tests": "In tests on about ten chalcogenide cells, another k-point moved the value at 300 K by up to 4%, and the recommended 500 eV by about 1% at most. Leaving out the Born charges' forces lowered it by 2 to 6%. VASP's force constants, with our own sum, gave 7% more in one cell. Twice the atoms moved GeSe₂'s by −1 ± 3%.", "at_300_k_w_per_m_k": 0.171, "its_standard_error_over_the_cells": 0.005, "by_cell_at_300_k_w_per_m_k": {"1": 0.174, "2": 0.176, "3": 0.181, "4": 0.149, "5": 0.177, "6": 0.168}, "thermal_diffusivity_at_300_k_mm2_per_s": 0.129, "by_temperature_w_per_m_k": {"100 K": 0.14, "150 K": 0.155, "200 K": 0.163, "250 K": 0.168, "300 K": 0.171, "400 K": 0.174, "500 K": 0.175, "600 K": 0.176}}, "minimum_thermal_conductivity": {"method": "Cahill and Pohl's formula, for comparison, with the speeds of sound from Voigt's averages of VASP's r²SCAN+rVV10 elastic constants. For those a learned potential proposed how the ions follow a strain.", "known_error": "It reads high. For about 35 chalcogenides, the value at 300 K was a median 1.3 times the measured one, and 1.1 to 2.1 for eight in ten. Such cells' Young's moduli average about 14% under the measured ones, so the speeds are probably a little low.", "longitudinal_and_transverse_speeds_km_per_s": [2.44, 1.36], "at_300_k_w_per_m_k": 0.31, "at_high_temperature_w_per_m_k": 0.31}, "thermodynamics": {"method": "Our harmonic sums over the same r²SCAN+rVV10 modes of our DFT code, at constant volume.", "known_error": "They weren't checked against measurements. They leave out anharmonicity, expansion, the glass transition and the configurational entropy.", "heat_capacity_j_per_g_k": {"100 K": 0.267, "150 K": 0.346, "200 K": 0.395, "250 K": 0.425, "300 K": 0.445, "400 K": 0.466, "500 K": 0.477, "600 K": 0.483}, "vibrational_entropy_at_300_k_j_per_k_and_mole_of_atoms": 32.8, "zero_point_energy_mev_per_atom": 39.8}, "vibrations": {"method": "Our sums over the same harmonic r²SCAN+rVV10 modes and Allen–Feldman diffusivities of our DFT code, with the cells pooled. A participation ratio is 1 where all atoms share a mode's energy equally.", "known_error": "They weren't checked against measurements. In four cells of various glasses, VASP's wavenumbers agreed within about 5 cm⁻¹ (root mean square). So small a cell describes the lowest band poorly, and overstates a localised mode's participation ratio.", "columns": ["per cent of the modes", "their mean diffusivity in mm²/s", "per cent of the conductivity at 300 K", "their mean participation ratio at Γ", "per cent of the infrared intensity at Γ, by the Born charges of cells 1, 2, 3, 5 and 6"], "by_wavenumber_per_cm": {"0 to 50": [10.3, 0.376, 33.7, 0.38, 0.4], "50 to 100": [16.4, 0.214, 30.3, 0.42, 2.1], "100 to 150": [16.7, 0.125, 17.7, 0.38, 4.6], "150 to 200": [11.8, 0.061, 5.9, 0.26, 6.0], "200 to 250": [3.6, 0.019, 0.6, 0.12, 2.7], "250 to 300": [5.8, 0.042, 1.8, 0.09, 23.9], "300 to 350": [12.4, 0.049, 4.3, 0.15, 24.3], "350 to 400": [12.5, 0.05, 4.2, 0.16, 24.9], "400 to 450": [7.6, 0.034, 1.6, 0.12, 10.6], "450 to 500": [2.1, 0.001, 0.0, 0.02, 0.4], "500 to 550": [0.8, 0.0, 0.0, 0.02, 0.2]}}, "dielectric_response": {"method": "Perturbation theory in r²SCAN+rVV10 by our DFT code, on one shifted k-point, with the ions' part from the harmonic modes at Γ. One soft mode can dominate that part in a cell, so these are medians over cells 1, 2, 3, 5 and 6.", "known_error": "These weren't checked against measurements, and defect levels in a quenched cell's gap can inflate them. In 99 chalcogenide cells the electronic constant was a median 6% above that of a method in VASP, and the static one 9%. In cell 3, the program warned that the k-points may be too few for this response.", "electronic_dielectric_constant": 5.36, "static_dielectric_constant": 8.1, "mean_born_charges_e": {"As": 1.92, "Ge": 2.62, "S": -1.16, "Sb": 2.61}}, "run_times": ["r²SCAN+rVV10 relaxation, perturbation theory with a field and Allen–Feldman sums in our DFT code, 5 runs (100 atoms): 572 to 611 s each on 16 vCPUs (AMD EPYC).", "r²SCAN+rVV10 relaxation, perturbation theory and Allen–Feldman sums in our DFT code (100 atoms): 536 s on 16 vCPUs (AMD EPYC)."]}